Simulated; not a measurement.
{"formula": "Ru6GaAl5", "space_group": "Immm", "property": "orbital make-up of the electronic states", "method": {"name": "r²SCAN, with Löwdin's projections of the states", "program": "our DFT code", "known_error": "In our tests on 61 crystals, our DFT code and VASP agreed within 0.05 eV on a centre and 1 point on a share nine times in ten, but another choice of orbitals often changes a share by 10 to 60% of itself, and typically moves a centre by 0.1 eV, or by 0.3 for an early metal's d and 0.7 for a metal's p."}, "notes": ["Our DFT code projects the states on free atoms' orbitals, made orthogonal by Löwdin's method, and our own script averages over energy, so counts and shares are approximate.", "A shell's centre is the mean energy of the middle 80% of its filled states, over all its element's atoms, and its marks are the means around their 10% and 90% points. Its count includes its share of the bonds, so a formally empty shell has one too.", "Energies are from the Fermi level, and states are counted down to −12 eV, or −17 for Ga 4s, Ga 4p and Al 3p. A shell may have gaps between its marks, so its centre is a mean and needn't be a level. Weight in a distant band can pull a mark far out, and the centre too.", "Densities of states are of both spins, and are converged to about 5%, except beside narrow peaks and in dips. Those at the Fermi level are averaged over about 0.1 eV, so beside a steep edge they take in its tail.", "The rest of the states lies in shells that aren't named, such as most elements' outer s, or in no orbital, as between the atoms. Most metals' empty p shells aren't projected on, so their neighbours' counts and shares take in part of that weight."], "values": {"filled_shells": {"Ru 4d": {"electrons_per_atom": 7.6, "centre_eV": -2.12, "lower_mark_eV": -4.8, "upper_mark_eV": -0.5}, "Ga 4s": {"electrons_per_atom": 0.9, "centre_eV": -7.5, "lower_mark_eV": -9.3, "upper_mark_eV": -4.7}, "Ga 4p": {"electrons_per_atom": 2.1, "centre_eV": -3.81, "lower_mark_eV": -7.0, "upper_mark_eV": -1.0}, "Al 3p": {"electrons_per_atom": 2.0, "centre_eV": -3.72, "lower_mark_eV": -7.2, "upper_mark_eV": -1.0}}, "states_at_the_fermi_level_per_eV_per_atom": 0.78, "mean_states_per_eV_per_atom_in_ranges_from_the_fermi_level": {"−1.5 to 0 eV": 1.18, "−0.3 to 0 eV": 0.86, "0 to 0.3 eV": 0.66, "0 to 1.5 eV": 0.28}, "shares_at_the_fermi_level_percent": {"Ru 4d": 87, "Al 3p": 8, "Ga 4p": 2, "the rest": 4}, "states_at_the_fermi_level_per_eV_per_atom_of_its_element": {"Ru 4d": 1.35, "Ga 4s": 0.009, "Ga 4p": 0.15, "Al 3p": 0.15}}, "structure": {"cell": {"a": 4.221, "b": 5.969, "c": 12.662}, "sites": [["Ru", "4g", 0, 0.2483, 0], ["Ru", "8l", 0, 0.2508, 0.3338], ["Ga", "2b", 0, 0.5, 0.5], ["Al", "2c", 0.5, 0.5, 0], ["Al", "4i", 0, 0, 0.1688], ["Al", "4j", 0.5, 0, 0.3336]], "relaxed_in": "r²SCAN", "starting_structure": "a calculated one from the Alexandria database"}, "ground_state": {"method": "r²SCAN", "program": "our DFT code", "energy_above_hull_meV_per_atom": 0, "magnetic_order": "none"}, "notes_on_the_results": {"notes": ["Within 1.5 eV of the Fermi level the density of states, per eV and atom and averaged over about 0.1 eV, is highest (1.57) at −0.85 eV. It stays above half of that from −2.08 to −0.03 eV, which reaches beyond those 1.5 eV. Within 1.5 eV of the Fermi level it is lowest (0.11) at the upper end of that range."]}, "run_times": {"this_property": ["Our DFT code, r²SCAN single point with density of states (12 atoms, 9×9×9 k-mesh, 16×16×16 k-mesh for the density of states): 44 s on 16 vCPUs (AMD EPYC)."]}}